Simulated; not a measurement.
{"formula": "MnInCrO4", "space_group": "Imma", "property": "magnetocrystalline anisotropy and orbital moments", "method": {"name": "r²SCAN with spin–orbit coupling, in the projected form, by second variation, without the spins' canting", "program": "dft", "known_error": "On insulators with first-row d³ or high-spin d⁵ ions in our tests, it missed the measured anisotropy by up to 0.35 meV per magnetic atom. On eight of those in the DFT code, second variation missed by up to 0.13 meV, which was half of that crystal's measured value, and gave the wrong sign for one with a tiny anisotropy. r²SCAN has no unique form for spins that can tilt. On 60 random magnets with small cells, in the DFT code but with older PAW data and coarser k-meshes, the spin–orbit part in its multicollinear form, which we trust less, differed from the projected form's by a median of 21%, and had the other sign for 6."}, "notes": ["These values belong to the calculated collinear order, which may well not be the real one, and another order would have others.", "In the calculated order, spins are parallel out to 3.04 Å, and opposed in all of the Cr–Mn pairs at 3.64 Å and in half at 3.66 Å. The real crystal's pattern can be another.", "The anisotropy is for 0 K, and includes the dipolar energy. We haven't tested the orbital moments against measurements.", "An element's sites are numbered as they come in the structure.", "The remaining notes are on the crystal's structure and ground state.", "In our tests on oxides, the gap in r²SCAN with a U missed measured ones by 0.5 eV on average, and was about as often too wide as too narrow.", "r²SCAN+U can choose the wrong magnetic order, or give one to a crystal that really has none."], "values": {"anisotropy_constant_MJ_per_m3": 0.11, "anisotropy_energy_meV_per_magnetic_atom": 0.028, "easy_axis": "[0 1 −0.34]", "hard_axis": "[023]", "direction_is_clear_of_the_known_error": false, "orbital_moments_μB": {"spins along [0 1 −0.34]": {"Cr": -0.025}, "spins along a": {"Cr": -0.024}}}, "structure": {"cell": {"a": 6.075, "b": 6.29, "c": 8.777}, "sites": [["Mn", "4e", 0, 0.25, 0.6263], ["In", "4a", 0, 0, 0], ["Cr", "4c", 0.25, 0.25, 0.25], ["O", "8h", 0, 0.0344, 0.247], ["O", "8i", 0.2393, 0.25, 0.021]], "relaxed_in": "r²SCAN+U (U = 1.7 eV on Mn and 1 eV on Cr)", "starting_structure": "a calculated one from the Alexandria database"}, "ground_state": {"method": "r²SCAN+U", "program": "dft", "energy_above_hull_meV_per_atom": 36, "magnetic_order": "antiferromagnetic"}, "notes_on_the_results": {"notes": ["Spin–orbit coupling is added to the collinear state by second variation. In r²SCAN the spin moments within atomic spheres are Mn ±4.02, Cr ±2.44, O1 ±0.03, O2 ±0.04 μB. This calculation leaves out the U, so its moments and gap differ from the ground state's. The magnetic atoms are taken to be those of Mn and Cr. Without spin–orbit coupling, and on a rough k-mesh, the gap is about 2.0 eV.", "The easiest direction comes out as [0 1 −0.34]. Spins along a cost 0.0278 meV per magnetic atom more, and along [023], the hardest, 0.0700. The barrier between the first two is K = 0.106 MJ/m³. K is less than semilocal functionals usually miss by in an insulator, so which direction is easier isn't settled. The order has less symmetry than the crystal, and this is for the domain whose spins are reversed by the shortest step along [1 1 −1] and kept by that along [111].", "In meV per magnetic atom, the energy along a less that along [0 1 −0.34] is made of +0.0127 from spin–orbit coupling in second variation and +0.0151 from the dipolar fields between the atoms (without a sample's shape). Half the change in each element's spin–orbit energy is Mn −0.0008, In −0.0007, Cr +0.0148, O −0.0005. That splits what two elements cause together equally between them, and would add up to the first part if second order were exact.", "Orbital moments are means over a site's atoms, projected on orthogonalised (Löwdin) atomic orbitals, in second variation, and positive where parallel to the atom's spin.", "The dipolar part is summed over the spin density of the run without spin–orbit coupling. It leaves out each atom's field on itself, taking an atom to be all the points that lie nearest to it. With touching spheres as the atoms, it would be +0.0149 meV per magnetic atom, in place of +0.0151.", "In its projected form, r²SCAN sees the spin density only along the direction that is being tested, so a tilt of the spins away from that direction has no exchange field. Symmetry lets the spins cant when they lie along some of these directions. The projected form leaves out the energy of that canting, which can exceed the whole anisotropy, and reverse its sign. Second variation in the multicollinear form, which includes canting but can also give an ion a false anisotropy, above all one of spin ½, would make the whole energy along a less that along [0 1 −0.34] +0.0268 meV per magnetic atom, in place of +0.0278.", "The finest k-mesh has 240 points, with a smearing of 0.05 eV. The directions are compared by their free energies at that smearing. The PAW data and the cutoff, of 594 eV, are the defaults of the DFT code."]}, "run_times": {"this_property": ["r²SCAN single point (28 atoms, 30 k-points, spin-polarised): 1.7 min on 4 vCPUs (Intel Xeon).", "NumPy and SciPy, dipolar sum over the spin density: 80 s on 4 vCPUs (Intel Xeon).", "r²SCAN single point with force-theorem magnetic anisotropy, continued from the converged state, 3 runs (28 atoms, 30 k-points, spin-polarised): from 5.6 min to 22 min (240-point k-mesh for the non-self-consistent bands) on 4 vCPUs (Intel Xeon), summing to 45 min.", "Together these used 3.2 vCPU-hours."]}}